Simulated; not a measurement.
{"formula": "WMoS4", "space_group": "P-3m1", "property": "point defect", "of": {"defect": "interstitial Mo"}, "method": {"name": "HSE06 supercell at one k-point, with the atoms held where r²SCAN+rVV10 left them after a search in PBEsol, and corrected for its size", "program": "VASP 6.6.1, with our DFT code for the band gap and the permittivities, and pydefect 0.10.1 for the correction", "known_error": "This sort of defect wasn't checked systematically, but donors' levels deeper than 0.1 eV were 0.3 eV from measured ones on average, and anion vacancies' 0.5 eV."}, "notes": ["Charges from +4 to −4 were calculated, in a supercell of 108 atoms whose images lie 9.5 Å apart. There, at one mean-value k-point, away from Γ, VASP relaxed 25 defect structures with PBEsol, and then, with r²SCAN+rVV10, the best at each charge that the defect held. A relaxation stops, often at its first step in the second functional, once it is predicted to gain under 4 meV more in the first or 8 meV in the second, and that gain is counted. One that runs out of steps may have up to 50 meV left. The size correction (after Kumagai and Oba) uses a static permittivity of 5.6 to 14.0 by axis.", "Where Mo has a partly filled d or f shell, its levels are less sure, since its structures and spins are r²SCAN's, and a hybrid too can misplace such a shell.", "Each charge's spin was chosen in PBEsol, at a k-point that splits degenerate levels, so a higher one may be the true one. Only its likeliest places were calculated, so a lower one may have been missed. Only the nearest neighbours are listed, so longer bonds may be left out."], "caution": "The crystal's structure or ground state is in some doubt; see the notes after the results.", "structure": {"cell": {"a": 3.172, "c": 24.925}, "sites": [["W", "2d", "1/3", "2/3", 0.1253], ["Mo", "2d", "1/3", "2/3", 0.6247], ["S", "2d", "1/3", "2/3", 0.3128], ["S", "2d", "1/3", "2/3", 0.4377], ["S", "2d", "1/3", "2/3", 0.8121], ["S", "2d", "1/3", "2/3", 0.9374]], "relaxed_in": "r²SCAN+rVV10", "starting_structure": "a calculated one from the Alexandria database"}, "values": {"host_band_gap_eV": 1.35, "stable_charges": null, "transition_levels": [{"charges": "+2/+1", "above_valence_band_eV": null, "below_conduction_band_eV": null}, {"charges": "+1/0", "above_valence_band_eV": null, "below_conduction_band_eV": null}]}, "ground_state": {"method": "r²SCAN+rVV10", "program": "our DFT code", "energy_above_hull_meV_per_atom": 0, "magnetic_order": "none"}, "notes_on_the_results": {"notes": ["VASP then ran HSE06 on four of the defect's structures and on the perfect cell, with the atoms held. Those are the states that were stable in r²SCAN or might become so, and the hybrid hasn't tested any other charge. The valence-band top is the perfect cell's highest level, moved by r²SCAN's step from its k-point to the true top, and the gap of 1.3 eV is HSE06's by our DFT code. These values leave out spin–orbit coupling, which narrows the ground state's gap by 0.02 eV.", "The study in r²SCAN has these doubts. At a charge of +2 the search missed a lower structure, that of the next charge, so its energy and levels aren't settled. That charge may be the lowest in mid-gap, so the energy there isn't settled. A separate search, for the crystal's doping limits, found this defect lower, with a formation energy at the valence-band top of 2.70 eV at a charge of +2. So which charges are stable isn't settled, nor is any level or energy that this undercuts. The hybrid ran only on its structures, so a level beside a charge of +2 and +1 isn't settled here either.", "As the Fermi level rises through the gap, the defect's charge seems to go from +2 to +1, then 0. (+2/+1) isn't settled, and came out 0.90 eV above the valence-band top and 0.45 eV below the conduction-band bottom. (+1/0) isn't settled, and came out 1.32 eV above the valence-band top and 0.03 eV below the conduction-band bottom. No negative state was found to be stable in the gap (though the crossing (0/−1) lies only 0.20 eV inside the conduction band).", "Counting from the valence-band top, the study from r²SCAN+rVV10's energies, in the same gap, has (+2/+1) at 0.78 eV; (+1/0) at 1.12 eV. Not all of that study's levels are settled.", "At a charge of +2, with two unpaired electrons and 81% of the atoms' spin on one Mo, it has 6 S at 2.48 Å. At a charge of +1, with one unpaired electron and 66% of the atoms' spin on one Mo, it has 6 S at 2.41 to 2.47 Å. At a charge of 0, it has 6 S at 2.39 to 2.47 Å.", "The remaining notes are on the crystal's structure and ground state.", "The crystal's relaxation moved far from the starting structure.", "At its size, the gap in r²SCAN+rVV10 is typically 20 to 40% too narrow, by our tests, and can be under half the real one."]}, "run_times": {"this_property": ["Our DFT code, r²SCAN single point, 2 runs (12 atoms): 4 s (49 k-points) and 21 s (225 k-points) on 4 vCPUs.", "Our DFT code, r²SCAN single point with band energies (12 atoms, 144 k-points, bands at 122 k-points): 8 s on 16 vCPUs (AMD EPYC).", "Our DFT code, r²SCAN single point with band energies, 3 runs (12 atoms, 144 k-points): from 6 s (bands at 21 k-points) to 20 s (bands at 17 k-points) on 4 vCPUs, summing to 34 s.", "Our DFT code, HSE06 single point with band energies (12 atoms, 144 k-points, bands at 1 k-point): 1.9 min on 16 vCPUs (AMD EPYC).", "Our DFT code, HSE06 single point (12 atoms, 144 k-points): 61 s on 16 vCPUs (AMD EPYC).", "Our DFT code, r²SCAN DFPT Γ-point phonons, permittivity and Born charges with their ground state (12 atoms, 144 k-points, further k-points of its own for the field's response): 44 s on 16 vCPUs (AMD EPYC).", "pydefect, finite-size charge corrections, 29 runs: 2 to 5 s each on 4 vCPUs, summing to 80 s.", "Its runs, timed or not, include those on the perfect crystal, and the semilocal search for the defect's structures."]}}